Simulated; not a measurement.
{"defect": "a dangling bond on Si, backed by three Si", "passivant": "N in place of the Si", "place": "0.8 Å into the Si from interface 2, Si(001) under SiO₂", "stack": "SiO₂ on Si(001)", "series": ["one dangling bond's passivants (at H137, a dangling bond on Si, backed by three Si) in a stack of SiO₂ on Si(001), by the passivant", "N in place of the Si on the dangling bonds in a stack of SiO₂ on Si(001)"], "model": "The clean cell has 258 atoms and is 12.2 × 12.2 Å in the plane. It repeats 18 Å of Si and 12 Å of amorphous SiO₂, with no vacuum. In the plane the Si has r²SCAN's lattice constant (a = 5.444 Å). The film is one small, fully bonded network of about 2.3 g/cm³, which stands in for the glass. The channel's atoms with one, two and three bonds to O number 2, 6 and 2 at interface 1, and 4, 5 and 2 at interface 2. The cell is one of 48 networks that were annealed by switching bonds under a model of springs, with six H atoms on chosen sorts of site. The learned potential PET-MAD relaxed the lowest, and r²SCAN chose among eight for a low energy, a clean gap, a small field in the channel and a usual density. The cell was aged until 47 anneals and pushes with PET-MAD proposed nothing that r²SCAN put 0.01 eV lower. r²SCAN then relaxed its atoms and its period. A real interface has many local structures, and this is only one.", "method": "Plane-wave PAW DFT in our DFT code, with waves that fade out about a cutoff of 510 eV and end at 561, the one k-point (¼, ¼, ¼) and 0.01 eV of Gaussian smearing. The meta-GGA r²SCAN and the screened hybrid HSE06 each relaxed all the atoms, at a fixed lattice. The learned potential PET-MAD, which knows no charge, relaxed 11 starts of the bare defect and 16 with the passivant, and proposed their forms. Rough neutral single points, and then the relaxed states' orbitals, suggested which charges could be stable with the Fermi level between about -1.6 and 2.7 eV on HSE06's scale below. No charge past ±4 was tried, nor past ±2 in a cell that differs from the clean one only by an O atom or an added H. r²SCAN relaxed the likeliest forms, and any that were built by rule, with the charge +1, 0 or −1 when bare and +2, +1, 0, −1 or −2 with the passivant. HSE06 relaxed the lowest of them, and further starts. Each charge's lowest state was then solved again with a free spin and a search for lower electronic states. A charge counts only if it stays at the defect, and its periodic images are removed by this study's own solution of Komsa and Pasquarello's model for layered dielectrics. The single points are only of the charges that HSE06 holds. So small a cell can't show a shallow level. A layer's band edges are calculated apart, in the same functional on a k-mesh, and lined up by the potential at its inner atoms. They are the bulk material's, and lack a thin layer's confinement, though a monolayer's are those of the lone sheet. A crystal's have r²SCAN's shift from spin–orbit coupling, which nothing else has, and a glass's lie in the tails of its bands. No energy has vibrations or temperature.", "known_errors": "Against 10 measured activation energies of H₂'s reaction with dangling bonds and of the H's loss, with zero-point terms, HSE06 was 0.35 eV off on average (16% of their size). That missed our marks, but beat predicting no change between like cases. The others' mean misses were: HISS 0.36 eV (17%), r²SCAN 0.39 eV (18%). At the Si and Ge of a channel, its barriers counted from H₂ in the gas were on average 0.33 eV too low (21%), and its energies to free an H atom 0.48 eV too high (18%). Some of the measured barriers count from H₂ dissolved in the oxide, which could move that first error by 0.1 eV (6%) either way. Those are all in Si, SiGe, SiC or SiO₂, and no other material's, passivant's or step's energy was checked. r²SCAN's anharmonic X–H stretches were on average 2.6% from 12 measured ones, some of them on free surfaces. That failed our check, as it did no better between like cases than predicting no change. Against 10 measured levels of dangling bonds at Si and SiC under SiO₂, HSE06 was 0.58 eV off on average (28% of the gap). That failed our check, as it did no better between like cases than predicting no change. On Si its +1/0 levels were on average 0.31 eV too low (28%), and its 0/−1 levels 0.13 eV too high (12%). On SiC those of a C adatom over a second-layer C, which may not be the measured centre, were 2.01 eV too high (62%). Against 46 measured levels of main-group defects in bulk crystals, placed in the middle of such stacks' channels, HSE06 gave a value for 43, and was 0.13 eV off on average (7% of the gap). That missed our marks, but beat predicting no change between like cases. Against 24 measured levels of transition metals placed likewise, HSE06 was 0.18 eV off on average (13% of the gap). That passed our check. Against 9 measured levels in insulators, which are less surely assigned, HSE06 gave a value for 7, and was 0.54 eV off on average (8% of the insulator's calculated gap), mostly too low. That missed our marks, but beat predicting no change between like cases. Against 36 measured valence offsets at insulators, HSE06 was 0.73 eV off on average (36% of their size), mostly too low. That missed our marks, but beat predicting no change between like cases. HSE06's isotropic hyperfine couplings were a median of 22% from 9 measured ones. That missed our marks, but beat predicting no change between like cases. This stack's HSE06 barrier for holes from Si into amorphous SiO₂, as a mean over its interfaces, is 0.74 eV (17%) under the median of 4 laboratories' measurements. This stack's HSE06 barrier for electrons from the valence edge of Si into amorphous SiO₂, as a mean over its interfaces, is 0.49 eV (12%) under the median of 2 laboratories' measurements. A 4×4 k-mesh moved r²SCAN's formation energies of seven defects by up to 0.03 eV (about 1%) in a stack on Si that is 12 Å wide, and a Si vacancy's by 0.18 eV (about 5%) in one of 11 Å. The search for forms had one round unless the method says two, and it can miss a lower one, above all in a glass. After one round, a harder search put some charge over 0.1 eV lower in r²SCAN in 18 of 70 random defects, by 0.55 eV on average (19% of those formation energies) and up to 1.3. After two, a third round did so in 8 of 50 others, by 0.47 eV on average (23% of those formation energies) and up to 1.0. A state with fewer than two unpaired electrons had our DFT code's light search for lower electronic states, and its standard one lowered none of 180 such states. In 139 defects, VASP's r²SCAN levels on the same structures differed by 0.02 eV on average (0.8% of the first layer's HSE06 gap). In 73 cases drawn at random, a wider search from another seed found a passivated form over 0.1 eV lower in r²SCAN for 21, by up to 3.44 eV (74% of its binding energy). In 69 cases, VASP's r²SCAN binding energy on the same structures differed by 0.03 eV on average (0.5%).", "notes": ["At a level outside the gap of Si, one of the two charges would in time give its carrier to those bands. It stays at the defect here, since this thin cell's gap is wider or its own atoms hold it."], "conventions": "Edges, levels and orbitals count from each functional's own valence edge of Si, where that layer comes nearest to the bare defect. A built-in field makes that edge vary with depth, which moves any energy that changes the charge. A binding energy is what it takes to remove the passivant, and a reaction energy is negative where passivation gives energy off. A solid element has its r²SCAN structure, a dense k-mesh, and no spin unless it's Cr, Mn, Fe, Co or Ni. An energy at an edge or at mid-gap has the Fermi level there in Si, and each defect in its lowest held charge. Atoms keep their numbers in the clean stack, added ones follow those, and z runs across the layers. Each near atom is at its periodic image nearest the defect, so a bond may cross the cell's edge. An IAO charge is an atom's charge in our DFT code's intrinsic atomic orbitals.", "band_edges_eV": {"HSE06": {"Si": {"valence": 0.0, "conduction": 1.13}, "amorphous SiO₂": {"valence": -3.86, "conduction": 3.61}}, "HISS": {"Si": {"valence": 0.0, "conduction": 1.41}, "amorphous SiO₂": {"valence": -4.38, "conduction": 4.17}}, "TASK": {"Si": {"valence": 0.0, "conduction": 1.0}, "amorphous SiO₂": {"valence": -3.65, "conduction": 4.84}}, "r²SCAN": {"Si": {"valence": 0.0, "conduction": 0.76}, "amorphous SiO₂": {"valence": -3.27, "conduction": 3.1}}, "G₀W₀ from HSE06, in the bulk crystal, on HSE06's scale, with no like correction to the defect's levels": {"known_error": "G₀W₀'s edges aren't shown to be better than the hybrids'. It has no vertex terms or vibrations, its gap of Si is 1.41 eV, or 26% over the 1.12 measured at room temperature, and a start from r²SCAN made seven crystals' gaps 6 to 15% narrower.", "Si": {"valence": -0.55, "conduction": 0.86}}}, "reaction_energy_at_mid-gap_eV": {"exchanging atoms with N₂ molecules and Si": {"HSE06": -0.62, "HISS": -0.56, "r²SCAN": -0.7}}, "effect on the gap of Si": {"bare, it has a deep level in the gap; with the passivant, it is neutral across the gap": ["HSE06", "r²SCAN"], "bare, it has a deep level in the gap; with the passivant, it has a deep level in the gap": ["HISS", "TASK"]}, "lowest_held_charges_as_the_Fermi_level_rises_through_that_gap": {"bare": {"HSE06": ["0", "−1"], "HISS": ["0", "−1"], "TASK": ["0", "−1"], "r²SCAN": ["0", "−1"]}, "passivated": {"HSE06": ["0"], "HISS": ["0", "−1"], "TASK": ["0", "−1"], "r²SCAN": ["0"]}}, "charge_transition_levels_eV": {"bare": {"+1/0": {"HSE06": -0.12, "HISS": -0.03, "TASK": -0.43, "r²SCAN": -0.35}, "0/−1": {"HSE06": 0.82, "HISS": 1.15, "TASK": 0.63, "r²SCAN": 0.58}}, "passivated": {"0/−1": {"HSE06": 1.27, "HISS": 1.4, "TASK": 0.73, "r²SCAN": 0.86}, "−1/−2": {"HSE06": 1.54, "HISS": 1.93, "TASK": 1.38, "r²SCAN": 1.23}}}, "agreement_of_the_functionals": {"all_give_the_reaction_with_the_elements_one_sign": true}, "bare_at_mid-gap_in_HSE06": [{"charge": "0", "net_spin_moment_mu_B": 1, "atoms": [{"atom": "Si1", "bonds_angstrom": {"Si11": 2.317, "Si13": 2.345, "Si9": 2.43}, "bond_angles_degrees": [102.6, 105.5, 113.6], "iao_charge": -0.03, "iao_charge_in_the_clean_stack": 0.08}], "largest_move_of_a_host_atom_angstrom": {"within 5 Å": 0.06, "beyond": 0.03}, "hirshfeld_spins": {"Si1": 0.57}, "hyperfine_couplings_MHz": [{"atom": "Si1", "isotope": "Si-29", "isotropic": -305.8, "principal_values": [-441.0, -239.9, -236.6]}, {"atom": "Si29", "isotope": "Si-29", "isotropic": -36.1, "principal_values": [-41.9, -33.8, -32.6]}, {"atom": "Si30", "isotope": "Si-29", "isotropic": -28.0, "principal_values": [-32.9, -26.0, -25.0]}, {"atom": "Si9", "isotope": "Si-29", "isotropic": -12.2, "principal_values": [-24.9, -6.6, -5.1]}], "localised_orbitals": [{"eV": -0.37, "spin": "up", "filling": 1.0, "share_on_the_near_atoms": 0.46, "largest_shares": {"Si1": 0.24, "Si13": 0.04}}, {"eV": 1.12, "spin": "down", "filling": 0.0, "share_on_the_near_atoms": 0.7, "largest_shares": {"Si1": 0.38, "Si9": 0.06}}], "included_correction_for_periodic_images_eV": 0.0}], "passivated_in_HSE06": [{"charge": "0", "net_spin_moment_mu_B": 0, "atoms": [{"atom": "N259", "bonds_angstrom": {"Si11": 1.816, "Si13": 1.85, "Si9": 1.883}, "bond_angles_degrees": [114.4, 114.6, 120.4], "iao_charge": -0.97}], "new_bonds_angstrom": {"Si9–N259": 1.88, "Si11–N259": 1.82, "Si13–N259": 1.85}, "largest_move_of_a_host_atom_angstrom": {"within 5 Å": 0.46, "beyond": 0.43}, "included_correction_for_periodic_images_eV": 0.0, "near_atoms_angstrom": {"N259": [0.0, 0.0, 0.0], "Si11": [0.24, 1.7, 0.6], "Si13": [1.26, -1.22, 0.6], "Si9": [-1.8, -0.51, -0.19], "Si30": [-0.17, -2.16, 2.21], "Si29": [-1.5, 1.7, 2.18], "O188": [-2.51, -0.97, -1.64], "Si19": [-2.03, -2.52, 0.93], "Si18": [-3.24, 1.1, 0.78], "Si39": [-0.89, -0.23, 3.42], "Si10": [-0.01, 3.66, -0.66], "Si24": [3.24, -0.7, 1.96], "Si22": [2.12, 2.65, 1.89], "Si3": [2.66, -2.76, -0.74], "O134": [-1.86, -3.58, -0.31], "O184": [-1.18, 3.43, -1.8], "O234": [2.02, -2.73, -2.23]}}, {"charge": "−1", "net_spin_moment_mu_B": 1, "atoms": [{"atom": "N259", "bonds_angstrom": {"Si11": 1.658, "Si13": 1.665}, "bond_angles_degrees": [133.5], "iao_charge": -1.09}, {"atom": "Si9", "bonds_angstrom": {"O188": 1.645, "Si19": 2.3, "Si18": 2.32}, "bond_angles_degrees": [97.9, 110.5, 120.7], "iao_charge": 0.5, "iao_charge_in_the_clean_stack": 0.54}], "new_bonds_angstrom": {"Si11–N259": 1.66, "Si13–N259": 1.66}, "largest_move_of_a_host_atom_angstrom": {"within 5 Å": 0.44, "beyond": 0.34}, "hirshfeld_spins": {"Si9": 0.54}, "hyperfine_couplings_MHz": [{"atom": "Si9", "isotope": "Si-29", "isotropic": -489.8, "principal_values": [-611.9, -431.3, -426.2]}, {"atom": "Si26", "isotope": "Si-29", "isotropic": -49.5, "principal_values": [-61.2, -44.2, -43.0]}, {"atom": "Si18", "isotope": "Si-29", "isotropic": -42.1, "principal_values": [-53.1, -38.2, -35.0]}, {"atom": "O188", "isotope": "O-17", "isotropic": -28.9, "principal_values": [-48.1, -19.7, -18.9]}], "localised_orbitals": [{"eV": 0.44, "spin": "up", "filling": 1.0, "share_on_the_near_atoms": 0.53, "largest_shares": {"Si9": 0.3, "N259": 0.12, "Si18": 0.06, "Si26": 0.05}}], "included_correction_for_periodic_images_eV": 0.07}, {"charge": "−2", "net_spin_moment_mu_B": 0, "atoms": [{"atom": "N259", "bonds_angstrom": {"Si11": 1.653, "Si13": 1.66}, "bond_angles_degrees": [134.4], "iao_charge": -1.1}], "new_bonds_angstrom": {"Si11–N259": 1.65, "Si13–N259": 1.66}, "largest_move_of_a_host_atom_angstrom": {"within 5 Å": 0.37, "beyond": 0.59}, "localised_orbitals": [{"eV": 1.13, "spin": "both", "filling": 1.0, "share_on_the_near_atoms": 0.5, "largest_shares": {"Si9": 0.39, "Si18": 0.08, "Si19": 0.08}}], "included_correction_for_periodic_images_eV": 0.28}], "higher_forms_with_the_passivant": {"charge 0": {"r²SCAN": [{"eV_higher": 0.35, "net_spin_moment_mu_B": 0, "new_bonds_angstrom": {"Si11–N259": 1.67, "Si13–N259": 1.68}}]}}, "charges_tried_and_not_held_with_the_passivant": {"HSE06": {"+1": "a hole lay in the stack's own filled states, wholly or in part"}, "r²SCAN": {"+2": "a hole lay in the stack's own filled states, wholly or in part", "+1": "a hole lay in the stack's own filled states, wholly or in part"}}, "run_times": ["r²SCAN relaxation in our DFT code, 9 runs (257 to 258 atoms): 66 to 166 s each on 16 vCPUs (AMD EPYC).", "search of the defect's forms with the learned potential PET-MAD, 2 runs (257 atoms): 267 to 453 s each on 16 vCPUs (AMD EPYC).", "r²SCAN single point with a search for lower states in our DFT code, 4 runs (257 to 258 atoms): 119 to 240 s each on 16 vCPUs (AMD EPYC).", "r²SCAN rough single points on the proposed forms in our DFT code, 3 runs (257 atoms): 45 to 107 s each on 16 vCPUs (AMD EPYC, Intel Xeon 6975P-C, Intel Xeon Platinum 8488C).", "HSE06 relaxation in our DFT code, 5 runs (257 to 258 atoms): 15 to 30 s each on one H100.", "HSE06 single point with a search for lower states in our DFT code, 3 runs (257 to 258 atoms): 34 to 39 s each on one H200.", "HSE06 relaxation in our DFT code, 3 runs (257 atoms): 241 to 579 s each on 16 vCPUs (AMD EPYC).", "HSE06 single point with a search for lower states in our DFT code, 4 runs (257 atoms): 35 to 38 s each on one H100.", "HISS single point with a search for lower states in our DFT code, 4 runs (257 to 258 atoms): 51 to 61 s each on one H200.", "TASK single point with a search for lower states in our DFT code, 4 runs (257 to 258 atoms): 103 to 193 s each on 16 vCPUs (AMD EPYC).", "r²SCAN relaxation in our DFT code, 10 runs (257 to 258 atoms): 11 to 16 s each on one H100.", "r²SCAN single point with a search for lower states in our DFT code, 3 runs (257 atoms): 12 to 16 s each on one H100.", "HISS single point with a search for lower states in our DFT code, 3 runs (257 atoms): 50 to 51 s each on one H100.", "TASK single point with a search for lower states in our DFT code, 3 runs (257 atoms): 12 to 14 s each on one H100."]}